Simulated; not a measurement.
{"formula": "Sc2CO", "space_group": "C2/c", "property": "plasma frequency and Fermi velocity", "method": {"name": "r²SCAN", "program": "The DFT code and BoltzTraP2 26.3.1", "known_error": "In our tests on 28 metals, its plasma frequencies missed the measured ones by 13% in the median and were mostly too high, most of all in the magnets Fe and FeSn, at 1.7 and 2.6 times the measured."}, "notes": ["The sums over the Fermi surface are at 300 K, without spin–orbit coupling. The plasma frequency is Drude's, unscreened. All electrons are taken to have one mean free path λ, which isn't calculated. Correlations that make electrons heavier are left out."], "caution": "Some of these results are doubtful; see the notes after them.", "structure": {"cell": {"a": 6.452, "b": 12.893, "c": 5.606, "beta": 125.05}, "sites": [["Sc", "8f", 0.24, 0.0627, 0.2402], ["Sc", "8f", 0.2448, 0.1877, 0.74], ["C", "4e", 0, 0.1889, 0.25], ["C", "4e", 0, 0.9361, 0.25], ["O", "4e", 0, 0.4391, 0.25], ["O", "4e", 0, 0.686, 0.25]], "relaxed_in": "r²SCAN", "starting_structure": "a calculated one from the Alexandria database"}, "values": {"plasma_frequency_eV": 0.74, "rms_fermi_velocity_1e5_m_per_s": 3.16, "resistivity_times_mean_free_path_1e-16_ohm_m2": 303, "lowest_plasma_frequency_eV": 0.65, "highest_plasma_frequency_eV": 0.86, "resistivity_times_mean_free_path_along_best_axis_1e-16_ohm_m2": 234, "resistivity_times_mean_free_path_along_worst_axis_1e-16_ohm_m2": 373}, "ground_state": {"method": "r²SCAN", "program": "dft", "energy_above_hull_meV_per_atom": 11, "magnetic_order": "none"}, "notes_on_the_results": {"notes": ["The plasma frequency is 0.86 eV at 16° from the normal to the ab plane, 0.69 along b and 0.65 at 16° from a, with a root mean square of 0.74. On their own k-mesh, these sums have 0.025 states per eV and atom at the Fermi level.", "The resistivity times λ is 234 × 10⁻¹⁶ Ω m² at 17° from the normal to the ab plane, 337 along b and 373 at 17° from a, with a harmonic mean of 303.", "A check of the slopes at some points suggests that the interpolation makes the plasma frequency about 4% too low.", "In this method it has few carriers, whose number rests on a slight overlap of the bands, so these figures are only rough.", "The remaining notes are on the crystal's structure and ground state.", "The crystal lies 11 meV per atom above another structure of this formula, one from our own calculations in space group I4_1/amd.", "The ground state's bands, in r²SCAN, touch or overlap only slightly, and that functional can close a real gap."]}, "run_times": {"this_property": ["r²SCAN single point with band energies, 22 runs (16 atoms, 245 k-points): from 17 s (bands at 123 k-points) to 84 s (bands at 1,577 k-points) on 16 vCPUs (AMD EPYC), summing to 17 min.", "BoltzTraP2, band interpolation and Boltzmann transport, 4 runs (16 atoms, 4 bands): from 3 s (123 irreducible k-points) to 21 s (2,206 irreducible k-points) on 4 vCPUs (AMD EPYC), summing to 31 s.", "BoltzTraP2, band interpolation and Boltzmann transport, 2 runs (16 atoms, 4 bands): 2.8 min (6,311 irreducible k-points) and 10 min (13,966 irreducible k-points) on 32 vCPUs.", "Together these used 12 vCPU-hours."]}}